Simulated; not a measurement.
{"formula": "BaBi2Ta2O9", "space_group": "I4/mmm", "property": "vacancy", "of": {"defect": "Bi vacancy", "charge": 0}, "method": {"name": "r²SCAN supercell, relaxed in a fixed cell", "program": "dft", "known_error": "In 25 pure metals the vacancy's energy was 0.3 eV from the measured one on average and up to 1.1 eV off, and five vacancies other than O's in compounds with a gap were 0.2 to 1.1 eV too low; no alloy or metallic compound was checked, and of magnetic compounds only two oxides, whose O vacancies were 0.3 and 0.9 eV too high."}, "notes": ["Only the neutral defect was calculated, though in a crystal with a gap a charged one may cost less.", "The values leave out spin–orbit coupling.", "The remaining notes are on the crystal's structure and ground state.", "A real form can lie above another if it is made at high pressure or temperature. DFT can also misrank two forms, as r²SCAN puts rutile above anatase, and hcp Co above bcc.", "With spin–orbit coupling a gap in r²SCAN is usually too narrow, so it needn't be nearer the real one than the gap without."], "values": {"formation_energy_with_its_atom_put_in_its_element_eV": null, "element_as": null, "change_of_net_moment_muB": null}, "structure": {"cell": {"a": 3.936, "c": 24.772}, "sites": [["Ba", "2a", 0, 0, 0], ["Bi", "4e", 0, 0, 0.2013], ["Ta", "4e", 0, 0, 0.411], ["O", "2b", 0, 0, 0.5], ["O", "4d", 0, 0.5, 0.25], ["O", "4e", 0, 0, 0.3357], ["O", "8g", 0, 0.5, 0.0816]], "relaxed_in": "r²SCAN", "starting_structure": "a calculated one from the Materials Project"}, "ground_state": {"method": "r²SCAN", "program": "dft", "energy_above_hull_meV_per_atom": 17, "magnetic_order": "none"}, "notes_on_the_results": {"notes": ["Its energy isn't settled. Of the 91 atoms over 5.2 Å away, it moves 4 by more than the 0.5 Å that is allowed. The largest such move is Bi's 0.57 Å, so the supercell may be too small for it, or the crystal unstable. The crystal itself has a lower form, into which the defect lets it relax. With the atom put back, the supercell of 126 atoms relaxes to 12 meV per atom under the crystal, or 1.45 eV in all. There Bi has moved furthest, by 0.52 Å, and to within 0.1 Å the space group is Fmm2. In a supercell of 126 atoms that repeats every 11.8 Å, the calculation gave 6.17 eV for the vacancy, against rhombohedral Bi (space group R-3m). The vacancy is set against the supercell relaxed without it, which lies 1.45 eV under the undistorted crystal. The cell's net moment changed by 1.00 μB. A lone vacancy's energy in this crystal may be very different, so nothing here counts as a value. A learned potential (PET-OMat) finds the crystal itself ready to distort, as DFT does, so DFT started from the undistorted crystal. There was no general search for other minima, and one may be lower. Six further starting structures for DFT had a new bond between two of the vacancy's anions, or one anion moved into the empty site. One of the second kind gave the lowest form. Its lead over the other forms may include the crystal's own gain.", "The remaining notes are on the crystal's structure and ground state.", "The crystal lies 17 meV per atom above another structure of this formula, one built by analogy with a form of BaBi₂Nb₂O₉, in space group Cmc2_1.", "Without spin–orbit coupling, a wide gap in r²SCAN of an oxide of Bi is typically within about 10% of the measured edge of absorption."]}, "run_times": {"this_property": ["The learned potential PET-OMat, relaxations of a supercell with a vacancy (125 atoms, 1 defect position): 2.7 min on 16 vCPUs (AMD EPYC).", "r²SCAN relaxation in a fixed cell, 15 runs (9 k-points): from 72 s (125 atoms, 8 steps) to 12 min (125 atoms, spin-polarised, 12 steps) on 16 vCPUs, summing to 69 min.", "r²SCAN single point, 17 runs: from 78 s (125 atoms, 9 k-points, spin-polarised) to 4.1 min (125 atoms, 16 k-points, spin-polarised) on 16 vCPUs (AMD EPYC), summing to 38 min.", "r²SCAN single point, 2 runs (14 atoms): 6 s (81 k-points) and 9 s (144 k-points) on 4 vCPUs (Intel Xeon 6975P-C).", "Together these used 29 vCPU-hours.", "Its runs, timed or not, include those on the perfect crystal, but not any shared ones behind its element's energy."]}}